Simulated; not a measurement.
{"material": "amorphous Hf₀.₆Y₀.₄O₁.₈ on SiGe₃", "family": "amorphous insulators on silicon, germanium and other cubic channels", "design": {"channel": "SiGe3", "host": "Hf", "guest": "Y", "share": 0.4, "nitrogen": 0}, "what": "one periodic stack of amorphous Hf₀.₆Y₀.₄O₁.₈ and SiGe₃(001), with two interfaces", "formula": "Hf24Y16Ge64O88Si24", "method": "A stack is periodic, with two abrupt interfaces on SiGe₃(001), and has no native oxide, interlayer, hydrogen or fixed charge. The insulator has just enough extra anions to take the electrons of the faces' cut bonds. The channel is an unstrained, ordered cell of eight atoms, and not a random alloy. The insulator was melted and quenched between the faces by the learned potential PET-MAD, with every mass set to 25 u, under restraints that keep the channel whole, its back bonds free of anions, the anions apart and the film unpolarised. Then r²SCAN relaxed it for up to about eight steps at one k-point, with the channel's inner planes held, and lined up the two sides by the potentials at their atoms. The insulator's edges are medians over 6 cells of the glass alone, which PET-MAD quenched and r²SCAN relaxed. They are from PBE0 with 1/ε∞ of exact exchange, in one snapshot of PET-MAD's zero-point and 300 K vibrations. The channel's edges are HSE06's at r²SCAN's lattice, with the valence edge raised as spin–orbit coupling raises r²SCAN's. The code is our DFT code, but for the channel's lattice and spin–orbit shift and the glass's ε∞, which are VASP's.", "check_against_measurements": {"summary": "This method failed its check, against internal photoemission from one group on 12 channels and photoemission from seven groups on silicon. Between channels, a change in the insulator's conduction edge over the channel's valence edge was 0.68 eV off (root mean square), where 0.5 was allowed and predicting no change gives 0.70. A change of insulator was 0.69 eV off for electrons, against 0.64, and 0.87 for holes, against 0.92. Without silica, both were about twice as far off as predicting no change. Against internal photoemission, the conduction edges of insulators other than silica lay 0.5 eV too low on silicon, on average, and 0.5 eV too high on germanium. Barriers for holes were 0.7 eV too high on average, and Al₂O₃'s and HfO₂'s on silicon 0.9 to 2.3 eV too high. Nine of the alloy channels weren't compared, SiGe among them. The channel's gap, which the barrier for electrons subtracts, is unchecked, as are the density, the permittivity and the bonds.", "properties": {}}, "caveats": ["The potential feels no long-range field, and it sets where the ions near the interface end up, and so the interface's dipole. Melting eight pairs again in r²SCAN moved their mean barriers by up to 0.7 eV, and the standard errors leave that out.", "A stack has a gap if r²SCAN gives it over 0.3 eV at its one k-point. The others are averaged in, and the mean is unsound if they are the majority.", "By our own rule, a cell is partly crystallised if its cations' strongest Bragg peak is over half a perfect crystal's. Glassy ones have 0.15 to 0.4 of it, and some lie between.", "The hybrid's gaps of these glasses can miss those of real films by about 2 eV either way. Silica's is 9.9 eV against a measured 8.9 (Afanas'ev and Stesmans, 2000)."], "this_stack": {"electron_barrier_ev": 2.667, "hole_barrier_ev": 2.732, "r2scan_gap_at_one_k_point_ev": 1.163}, "mean_of_all_stacks": {"electron_barrier_ev": 2.504, "hole_barrier_ev": 2.902, "percent_with_a_gap": 90.0}, "partly_crystallised": false, "strongest_bragg_peak_of_the_cations": 0.411, "mean_atom_of_the_channel_faces": {"bonds_to_insulator_anions": 2.0, "bonds_to_insulator_cations": 0.0, "bonds_along_the_face": 0.0, "share_with_under_four_bonds": 0.0}, "largest_force_left_ev_angstrom": 0.061, "quench_ps": 13.8, "structure_from_learned_potential": {"lattice_angstrom": [[11.229, 0.0, 0.0], [0.0, 11.229, 0.0], [0.0, 0.0, 30.13]], "sites_fractional": [["Ge", 0.0088, 0.0371, 0.47], ["Ge", 0.2386, 0.2485, 0.4684], ["Ge", 0.0162, 0.5214, 0.4614], ["Ge", 0.2336, 0.743, 0.4638], ["Ge", 0.5228, 0.0205, 0.465], ["Ge", 0.7253, 0.2367, 0.464], ["Ge", 0.5127, 0.5152, 0.4687], ["Ge", 0.7163, 0.7418, 0.468], ["Ge", 0.3737, 0.128, 0.4212], ["Ge", 0.3733, 0.6243, 0.4198], ["Ge", 0.8698, 0.1293, 0.4183], ["Ge", 0.8627, 0.6287, 0.4209], ["Si", 0.1312, 0.3819, 0.4182], ["Si", 0.1233, 0.8919, 0.4228], ["Si", 0.6218, 0.3806, 0.419], ["Si", 0.6251, 0.8819, 0.4172], ["Si", 0.2497, 0.0025, 0.3746], ["Si", 0.2526, 0.501, 0.3726], ["Si", 0.7525, 0.9993, 0.3726], ["Si", 0.7475, 0.4993, 0.3736], ["Ge", 0.0021, 0.2545, 0.3738], ["Ge", 0.9996, 0.7576, 0.3763], ["Ge", 0.4981, 0.2543, 0.3738], ["Ge", 0.4999, 0.7523, 0.3736], ["Ge", 0.1264, 0.1236, 0.3261], ["Ge", 0.3736, 0.3764, 0.3261], ["Ge", 0.1264, 0.6236, 0.3261], ["Ge", 0.3736, 0.8764, 0.3261], ["Ge", 0.6264, 0.1236, 0.3261], ["Ge", 0.8736, 0.3764, 0.3261], ["Ge", 0.6264, 0.6236, 0.3261], ["Ge", 0.8736, 0.8764, 0.3261], ["Ge", 0.0014, 0.9986, 0.2785], ["Ge", 0.2486, 0.2514, 0.2785], ["Ge", 0.0014, 0.4986, 0.2785], ["Ge", 0.2486, 0.7514, 0.2785], ["Ge", 0.5014, 0.9986, 0.2785], ["Ge", 0.7486, 0.2514, 0.2785], ["Ge", 0.5014, 0.4986, 0.2785], ["Ge", 0.7486, 0.7514, 0.2785], ["Ge", 0.3736, 0.1236, 0.2319], ["Ge", 0.3736, 0.6236, 0.2319], ["Ge", 0.8736, 0.1236, 0.2319], ["Ge", 0.8736, 0.6236, 0.2319], ["Si", 0.1264, 0.3764, 0.2319], ["Si", 0.1264, 0.8764, 0.2319], ["Si", 0.6264, 0.3764, 0.2319], ["Si", 0.6264, 0.8764, 0.2319], ["Si", 0.2486, 0.9986, 0.1863], ["Si", 0.2486, 0.4986, 0.1863], ["Si", 0.7486, 0.9986, 0.1863], ["Si", 0.7486, 0.4986, 0.1863], ["Ge", 0.0014, 0.2514, 0.1863], ["Ge", 0.0014, 0.7514, 0.1863], ["Ge", 0.5014, 0.2514, 0.1863], ["Ge", 0.5014, 0.7514, 0.1863], ["Ge", 0.1264, 0.1236, 0.1398], ["Ge", 0.3736, 0.3764, 0.1398], ["Ge", 0.1264, 0.6236, 0.1398], ["Ge", 0.3736, 0.8764, 0.1398], ["Ge", 0.6264, 0.1236, 0.1398], ["Ge", 0.8736, 0.3764, 0.1398], ["Ge", 0.6264, 0.6236, 0.1398], ["Ge", 0.8736, 0.8764, 0.1398], ["Ge", 0.0031, 0.9972, 0.09], ["Ge", 0.2524, 0.2481, 0.0908], ["Ge", 0.0052, 0.4957, 0.0933], ["Ge", 0.2559, 0.7462, 0.0927], ["Ge", 0.5066, 0.9954, 0.0929], ["Ge", 0.7512, 0.2488, 0.0913], ["Ge", 0.5081, 0.4914, 0.0897], ["Ge", 0.7553, 0.7475, 0.0906], ["Ge", 0.3806, 0.1177, 0.0459], ["Ge", 0.3783, 0.6161, 0.0453], ["Ge", 0.8737, 0.1224, 0.0438], ["Ge", 0.8793, 0.6121, 0.0449], ["Si", 0.1314, 0.379, 0.0465], ["Si", 0.138, 0.8735, 0.0464], ["Si", 0.6355, 0.3695, 0.0409], ["Si", 0.6419, 0.8837, 0.0463], ["Si", 0.2826, 0.9715, 0.0019], ["Si", 0.2434, 0.505, 0.9992], ["Si", 0.7397, 0.0191, 0.9953], ["Si", 0.784, 0.4687, 0.9969], ["Ge", 0.9931, 0.2658, 0.0011], ["Ge", 0.036, 0.7215, 0.0038], ["Ge", 0.5218, 0.2198, 0.9965], ["Ge", 0.5017, 0.764, 0.0064], ["Hf", 0.3958, 0.3752, 0.9043], ["Hf", 0.3424, 0.5862, 0.7354], ["O", 0.1787, 0.0639, 0.7379], ["O", 0.9974, 0.531, 0.604], ["O", 0.4639, 0.2083, 0.7823], ["O", 0.9415, 0.0244, 0.5215], ["O", 0.2414, 0.2945, 0.8842], ["O", 0.2845, 0.9102, 0.7925], ["O", 0.5454, 0.7525, 0.9503], ["O", 0.6916, 0.8386, 0.6158], ["Hf", 0.1776, 0.7561, 0.8125], ["Y", 0.8817, 0.629, 0.8365], ["O", 0.2032, 0.7225, 0.7421], ["Y", 0.4056, 0.8831, 0.9102], ["O", 0.1748, 0.9782, 0.5658], ["O", 0.4149, 0.6959, 0.6873], ["Y", 0.1251, 0.4199, 0.6451], ["O", 0.3104, 0.4343, 0.9615], ["O", 0.2434, 0.5113, 0.5879], ["O", 0.3206, 0.0693, 0.8611], ["O", 0.2114, 0.2721, 0.6984], ["Hf", 0.8981, 0.9646, 0.7808], ["O", 0.7169, 0.5302, 0.6928], ["O", 0.8256, 0.9563, 0.8417], ["O", 0.0007, 0.1092, 0.7884], ["O", 0.4273, 0.0495, 0.6122], ["O", 0.0676, 0.8915, 0.7905], ["Y", 0.1471, 0.4197, 0.8237], ["O", 0.713, 0.7618, 0.8006], ["O", 0.6818, 0.2372, 0.6755], ["O", 0.0051, 0.3581, 0.7764], ["Hf", 0.5817, 0.138, 0.6284], ["O", 0.2576, 0.447, 0.7647], ["O", 0.8779, 0.7281, 0.6652], ["O", 0.0149, 0.7655, 0.9482], ["O", 0.7987, 0.0332, 0.732], ["O", 0.8167, 0.9656, 0.9557], ["Hf", 0.792, 0.8895, 0.6827], ["O", 0.7695, 0.7594, 0.8884], ["O", 0.7349, 0.1184, 0.5968], ["O", 0.8079, 0.3747, 0.631], ["Y", 0.6222, 0.1364, 0.7384], ["O", 0.4458, 0.1969, 0.6924], ["O", 0.4509, 0.246, 0.9457], ["O", 0.998, 0.4904, 0.5178], ["O", 0.9437, 0.2434, 0.6969], ["Y", 0.8237, 0.9347, 0.5692], ["O", 0.5264, 0.7499, 0.8662], ["O", 0.5157, 0.2943, 0.6036], ["Hf", 0.3008, 0.1294, 0.6571], ["O", 0.3478, 0.9554, 0.684], ["O", 0.0008, 0.5253, 0.8817], ["O", 0.5427, 0.2784, 0.865], ["Hf", 0.8513, 0.5659, 0.6436], ["O", 0.9819, 0.8085, 0.5775], ["O", 0.6505, 0.7892, 0.7063], ["O", 0.0693, 0.2026, 0.9555], ["O", 0.9761, 0.5034, 0.6904], ["Y", 0.8464, 0.3973, 0.7349], ["Hf", 0.6585, 0.8793, 0.8443], ["Hf", 0.2259, 0.8983, 0.7246], ["O", 0.0694, 0.6152, 0.7986], ["O", 0.4413, 0.4358, 0.7129], ["Hf", 0.1853, 0.1429, 0.9114], ["O", 0.2652, 0.271, 0.6111], ["O", 0.0918, 0.85, 0.6848], ["O", 0.4527, 0.7632, 0.5991], ["Hf", 0.0734, 0.2201, 0.7426], ["O", 0.1072, 0.6483, 0.4766], ["O", 0.6314, 0.1081, 0.9814], ["Y", 0.1357, 0.1646, 0.5656], ["O", 0.5481, 0.9878, 0.885], ["O", 0.6004, 0.018, 0.8027], ["O", 0.5617, 0.5584, 0.7755], ["O", 0.1476, 0.6058, 0.9778], ["O", 0.0848, 0.0433, 0.873], ["O", 0.727, 0.5468, 0.9577], ["O", 0.6907, 0.3198, 0.7735], ["Hf", 0.8562, 0.2032, 0.6398], ["Hf", 0.3964, 0.6199, 0.857], ["O", 0.0348, 0.7599, 0.864], ["O", 0.741, 0.8029, 0.5212], ["Y", 0.3445, 0.8961, 0.561], ["Hf", 0.6877, 0.6561, 0.7479], ["Hf", 0.598, 0.4162, 0.8185], ["O", 0.8846, 0.3737, 0.9805], ["O", 0.464, 0.9467, 0.51], ["Hf", 0.4895, 0.1208, 0.8419], ["O", 0.2116, 0.2302, 0.793], ["O", 0.6077, 0.6337, 0.4913], ["Hf", 0.333, 0.6378, 0.6291], ["O", 0.4919, 0.5342, 0.9092], ["O", 0.2708, 0.7586, 0.8781], ["Y", 0.927, 0.8995, 0.902], ["O", 0.7506, 0.5652, 0.5869], ["O", 0.1183, 0.1501, 0.4868], ["O", 0.4674, 0.5203, 0.6121], ["O", 0.7011, 0.5253, 0.856], ["Y", 0.0964, 0.6539, 0.5571], ["O", 0.9042, 0.9872, 0.6376], ["O", 0.4216, 0.4467, 0.8359], ["O", 0.8824, 0.8236, 0.7395], ["Y", 0.5128, 0.8571, 0.6608], ["Hf", 0.3795, 0.3864, 0.5725], ["Y", 0.0131, 0.6802, 0.7236], ["Hf", 0.1775, 0.049, 0.8105], ["Y", 0.8663, 0.4059, 0.5601], ["O", 0.9818, 0.2574, 0.595], ["Hf", 0.3509, 0.3006, 0.7427], ["O", 0.2087, 0.7617, 0.609], ["O", 0.3415, 0.665, 0.7981], ["O", 0.7871, 0.3128, 0.5076], ["Y", 0.5802, 0.4144, 0.6601], ["O", 0.2757, 0.283, 0.5244], ["O", 0.8419, 0.5767, 0.7672], ["Hf", 0.1106, 0.6392, 0.9061], ["O", 0.2583, 0.0133, 0.9505], ["O", 0.6243, 0.0114, 0.6762], ["O", 0.3816, 0.8683, 0.9881], ["O", 0.2349, 0.553, 0.6779], ["Hf", 0.0813, 0.903, 0.6209], ["O", 0.2682, 0.7517, 0.5201], ["O", 0.6268, 0.1264, 0.4868], ["O", 0.2435, 0.5358, 0.8791], ["Hf", 0.6446, 0.6354, 0.9098], ["O", 0.1406, 0.0739, 0.6391], ["O", 0.457, 0.4547, 0.5177], ["Y", 0.6245, 0.6965, 0.5694]]}, "structure_after_r2scan": {"lattice_angstrom": [[11.229, 0.0, 0.0], [0.0, 11.229, 0.0], [0.0, 0.0, 30.13]], "sites_fractional": [["Ge", 0.0036, 0.03, 0.4691], ["Ge", 0.2317, 0.242, 0.4668], ["Ge", 0.011, 0.5167, 0.4603], ["Ge", 0.2269, 0.7364, 0.4631], ["Ge", 0.5177, 0.0145, 0.4641], ["Ge", 0.7191, 0.232, 0.4632], ["Ge", 0.5063, 0.5088, 0.4668], ["Ge", 0.7107, 0.7352, 0.4666], ["Ge", 0.3704, 0.1244, 0.421], ["Ge", 0.3688, 0.6215, 0.4195], ["Ge", 0.8658, 0.1256, 0.4183], ["Ge", 0.8586, 0.6236, 0.4204], ["Si", 0.1276, 0.379, 0.4179], ["Si", 0.1208, 0.8872, 0.4226], ["Si", 0.6187, 0.3763, 0.4185], ["Si", 0.6222, 0.8782, 0.4169], ["Si", 0.2469, 0.9997, 0.374], ["Si", 0.2497, 0.4982, 0.3719], ["Si", 0.7498, 0.9965, 0.372], ["Si", 0.7441, 0.496, 0.3728], ["Ge", 0.9993, 0.2511, 0.3733], ["Ge", 0.9972, 0.7541, 0.3758], ["Ge", 0.4954, 0.2511, 0.3731], ["Ge", 0.4975, 0.7495, 0.3729], ["Ge", 0.1264, 0.1236, 0.3261], ["Ge", 0.3736, 0.3764, 0.3261], ["Ge", 0.1264, 0.6236, 0.3261], ["Ge", 0.3736, 0.8764, 0.3261], ["Ge", 0.6264, 0.1236, 0.3261], ["Ge", 0.8736, 0.3764, 0.3261], ["Ge", 0.6264, 0.6236, 0.3261], ["Ge", 0.8736, 0.8764, 0.3261], ["Ge", 0.0014, 0.9986, 0.2785], ["Ge", 0.2486, 0.2514, 0.2785], ["Ge", 0.0014, 0.4986, 0.2785], ["Ge", 0.2486, 0.7514, 0.2785], ["Ge", 0.5014, 0.9986, 0.2785], ["Ge", 0.7486, 0.2514, 0.2785], ["Ge", 0.5014, 0.4986, 0.2785], ["Ge", 0.7486, 0.7514, 0.2785], ["Ge", 0.3736, 0.1236, 0.2319], ["Ge", 0.3736, 0.6236, 0.2319], ["Ge", 0.8736, 0.1236, 0.2319], ["Ge", 0.8736, 0.6236, 0.2319], ["Si", 0.1264, 0.3764, 0.2319], ["Si", 0.1264, 0.8764, 0.2319], ["Si", 0.6264, 0.3764, 0.2319], ["Si", 0.6264, 0.8764, 0.2319], ["Si", 0.2486, 0.9986, 0.1863], ["Si", 0.2486, 0.4986, 0.1863], ["Si", 0.7486, 0.9986, 0.1863], ["Si", 0.7486, 0.4986, 0.1863], ["Ge", 0.0014, 0.2514, 0.1863], ["Ge", 0.0014, 0.7514, 0.1863], ["Ge", 0.5014, 0.2514, 0.1863], ["Ge", 0.5014, 0.7514, 0.1863], ["Ge", 0.1264, 0.1236, 0.1398], ["Ge", 0.3736, 0.3764, 0.1398], ["Ge", 0.1264, 0.6236, 0.1398], ["Ge", 0.3736, 0.8764, 0.1398], ["Ge", 0.6264, 0.1236, 0.1398], ["Ge", 0.8736, 0.3764, 0.1398], ["Ge", 0.6264, 0.6236, 0.1398], ["Ge", 0.8736, 0.8764, 0.1398], ["Ge", 0.0027, 0.9975, 0.0905], ["Ge", 0.2511, 0.2491, 0.0912], ["Ge", 0.0038, 0.4968, 0.093], ["Ge", 0.2555, 0.7464, 0.0924], ["Ge", 0.5053, 0.9963, 0.0928], ["Ge", 0.7522, 0.248, 0.0916], ["Ge", 0.5062, 0.4932, 0.09], ["Ge", 0.7545, 0.7479, 0.0909], ["Ge", 0.3794, 0.1208, 0.0454], ["Ge", 0.3762, 0.6164, 0.0438], ["Ge", 0.8747, 0.1215, 0.0434], ["Ge", 0.8776, 0.6143, 0.0437], ["Si", 0.129, 0.3781, 0.046], ["Si", 0.1366, 0.8747, 0.0457], ["Si", 0.6354, 0.3712, 0.0421], ["Si", 0.6402, 0.8835, 0.046], ["Si", 0.2818, 0.9739, 0.0016], ["Si", 0.2373, 0.5059, 0.9987], ["Si", 0.7386, 0.0187, 0.9954], ["Si", 0.7812, 0.4693, 0.9967], ["Ge", 0.9911, 0.2662, 0.0002], ["Ge", 0.0332, 0.7246, 0.0031], ["Ge", 0.5255, 0.2223, 0.998], ["Ge", 0.499, 0.7666, 0.0062], ["Hf", 0.3916, 0.3729, 0.9046], ["Hf", 0.3435, 0.5767, 0.7341], ["O", 0.1794, 0.0601, 0.7347], ["O", 0.9888, 0.5237, 0.6025], ["O", 0.4588, 0.2053, 0.781], ["O", 0.9371, 0.0195, 0.521], ["O", 0.2388, 0.2902, 0.8839], ["O", 0.2778, 0.9032, 0.7906], ["O", 0.5424, 0.7508, 0.9503], ["O", 0.6809, 0.83, 0.6138], ["Hf", 0.1714, 0.7488, 0.8107], ["Y", 0.8727, 0.6267, 0.8353], ["O", 0.1996, 0.7122, 0.7401], ["Y", 0.3999, 0.8816, 0.9091], ["O", 0.1662, 0.97, 0.5651], ["O", 0.4146, 0.682, 0.685], ["Y", 0.119, 0.412, 0.6434], ["O", 0.2981, 0.4355, 0.9595], ["O", 0.2349, 0.5024, 0.5864], ["O", 0.3155, 0.0643, 0.8596], ["O", 0.2013, 0.267, 0.6957], ["Hf", 0.8926, 0.9559, 0.7783], ["O", 0.7113, 0.524, 0.6919], ["O", 0.8198, 0.9474, 0.8389], ["O", 0.997, 0.0995, 0.785], ["O", 0.416, 0.0422, 0.6104], ["O", 0.0631, 0.8825, 0.7856], ["Y", 0.1459, 0.4138, 0.8205], ["O", 0.6968, 0.7527, 0.7994], ["O", 0.6689, 0.23, 0.6739], ["O", 0.0016, 0.3519, 0.774], ["Hf", 0.5697, 0.1297, 0.6275], ["O", 0.2579, 0.4386, 0.7629], ["O", 0.8704, 0.7219, 0.6637], ["O", 0.0092, 0.7682, 0.9475], ["O", 0.7917, 0.0247, 0.7302], ["O", 0.8125, 0.9652, 0.955], ["Hf", 0.783, 0.8811, 0.6817], ["O", 0.7618, 0.7557, 0.8871], ["O", 0.7236, 0.11, 0.596], ["O", 0.7977, 0.3675, 0.6304], ["Y", 0.6146, 0.1288, 0.7367], ["O", 0.4328, 0.1775, 0.6918], ["O", 0.4569, 0.2537, 0.9473], ["O", 0.9897, 0.4841, 0.5164], ["O", 0.9313, 0.2338, 0.6962], ["Y", 0.814, 0.9275, 0.5679], ["O", 0.5179, 0.7474, 0.8659], ["O", 0.5052, 0.2858, 0.6022], ["Hf", 0.2877, 0.1179, 0.6554], ["O", 0.3313, 0.9381, 0.679], ["O", 0.9838, 0.5288, 0.8834], ["O", 0.5368, 0.2732, 0.8635], ["Hf", 0.8449, 0.56, 0.6425], ["O", 0.9724, 0.8013, 0.576], ["O", 0.6424, 0.7803, 0.7047], ["O", 0.0616, 0.2013, 0.9534], ["O", 0.9685, 0.4963, 0.6892], ["Y", 0.839, 0.3905, 0.7342], ["Hf", 0.6509, 0.8734, 0.8427], ["Hf", 0.2145, 0.889, 0.7229], ["O", 0.0613, 0.6088, 0.7971], ["O", 0.4371, 0.4214, 0.7088], ["Hf", 0.1778, 0.1394, 0.9095], ["O", 0.2555, 0.261, 0.6091], ["O", 0.0779, 0.844, 0.6847], ["O", 0.4423, 0.7556, 0.5974], ["Hf", 0.0656, 0.2131, 0.7399], ["O", 0.0972, 0.6464, 0.4757], ["O", 0.6331, 0.1108, 0.9818], ["Y", 0.1238, 0.1559, 0.5638], ["O", 0.543, 0.9847, 0.8836], ["O", 0.5928, 0.0117, 0.8009], ["O", 0.5463, 0.55, 0.7716], ["O", 0.141, 0.6071, 0.9778], ["O", 0.0789, 0.0397, 0.8706], ["O", 0.7213, 0.5428, 0.9568], ["O", 0.6844, 0.314, 0.7731], ["Hf", 0.8454, 0.1946, 0.6385], ["Hf", 0.3862, 0.6183, 0.8571], ["O", 0.0282, 0.7577, 0.862], ["O", 0.7344, 0.7948, 0.52], ["Y", 0.3371, 0.8902, 0.5599], ["Hf", 0.6781, 0.6474, 0.7462], ["Hf", 0.5873, 0.4103, 0.8167], ["O", 0.8805, 0.3729, 0.9805], ["O", 0.4589, 0.9398, 0.5092], ["Hf", 0.484, 0.1163, 0.8403], ["O", 0.2051, 0.2235, 0.791], ["O", 0.6015, 0.6275, 0.4893], ["Hf", 0.3251, 0.6282, 0.6275], ["O", 0.4808, 0.535, 0.9099], ["O", 0.2651, 0.7573, 0.8775], ["Y", 0.9196, 0.8976, 0.9004], ["O", 0.7384, 0.5573, 0.5872], ["O", 0.1115, 0.1445, 0.485], ["O", 0.4603, 0.5135, 0.6085], ["O", 0.6867, 0.5218, 0.8543], ["Y", 0.0881, 0.6467, 0.5559], ["O", 0.8934, 0.979, 0.636], ["O", 0.4135, 0.4438, 0.837], ["O", 0.8701, 0.8115, 0.7394], ["Y", 0.5039, 0.8477, 0.6592], ["Hf", 0.3708, 0.3777, 0.5705], ["Y", 0.0059, 0.6716, 0.723], ["Hf", 0.1734, 0.0443, 0.8081], ["Y", 0.8579, 0.4, 0.5595], ["O", 0.9702, 0.249, 0.5938], ["Hf", 0.3451, 0.2902, 0.7392], ["O", 0.1975, 0.7516, 0.6087], ["O", 0.3353, 0.6574, 0.7972], ["O", 0.7778, 0.3075, 0.5076], ["Y", 0.5788, 0.4113, 0.6555], ["O", 0.268, 0.2753, 0.5228], ["O", 0.8317, 0.5686, 0.7668], ["Hf", 0.0997, 0.6377, 0.9053], ["O", 0.2542, 0.0166, 0.9505], ["O", 0.615, 0.0023, 0.675], ["O", 0.3801, 0.8711, 0.9875], ["O", 0.2315, 0.5421, 0.6766], ["Hf", 0.0714, 0.8938, 0.6199], ["O", 0.2613, 0.7443, 0.5194], ["O", 0.6212, 0.1211, 0.4858], ["O", 0.2286, 0.5361, 0.8761], ["Hf", 0.6367, 0.6314, 0.9091], ["O", 0.1258, 0.067, 0.6377], ["O", 0.4491, 0.4475, 0.5156], ["Y", 0.6136, 0.6883, 0.5674]]}, "definitions": "The barrier for holes is the channel's valence edge less the insulator's, and that for electrons is the insulator's conduction edge less the channel's. By our own rule, the glass's valence edge passes over one filled level for every 20 anions, which in oxides usually puts it 0.2 to 0.7 eV under the highest, and with nitrogen can put it further. Its conduction edge passes over up to as many empty levels that are spread over fewer than ten atoms.", "run_times": ["r²SCAN and HSE06 on the channel's crystal in our DFT code (8 atoms): 227 s on 16 vCPUs (AMD EPYC).", "melt, quench and vibrations of the glass with PET-MAD, 6 runs (98 atoms): 840 to 2,574 s each on 4 vCPUs (AMD EPYC, Intel Xeon).", "r²SCAN relaxation of the glass in our DFT code, 6 runs (98 atoms): 110 to 1,325 s each on 16 vCPUs (AMD EPYC, Intel Xeon).", "levels of the glass in our DFT code, once with HSE06 and twice with dielectric-dependent PBE0, 6 runs (98 atoms): 412 to 1,794 s each on 16 vCPUs (AMD EPYC, Intel Xeon).", "melt and quench of the insulator on the channel with PET-MAD, 10 runs (216 atoms): 558 to 993 s each on 16 vCPUs (AMD EPYC, Intel Xeon).", "r²SCAN relaxation of the stack in our DFT code, 10 runs (216 atoms): 238 to 813 s each on 16 vCPUs (AMD EPYC, Intel Xeon)."]}